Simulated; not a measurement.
{"formula": "BaTi2O5", "space_group": "C2", "property": "Bader charges", "method": {"name": "r²SCAN, with Bader's analysis of the density", "program": "our DFT code", "known_error": "In our tests on over 100 crystals, our DFT code's and VASP's mean charges of an element differed by 0.01 e in the median, and by about 0.3 e at most, in perchlorates, where our DFT code's match a calculation with all the electrons."}, "notes": ["Sites are numbered by element in the order of the structure's list, and are given only where an element's atoms differ by 0.05 e or more.", "A Bader charge is not an oxidation state: in a salt it's usually smaller, and in an alloy it also counts how the atoms share the space.", "Our own script averages the atoms' charges, and gives any maximum of the density on a bond between two like atoms of a non-metal or metalloid to those atoms.", "The remaining notes are on the crystal's structure and ground state.", "The gap in r²SCAN is typically 20 to 30% too narrow, by our tests."], "values": {"mean_charges_e": {"Ba": 1.63, "Ti": 2.29, "O": -1.24}, "charges_of_unlike_sites_e": {"Ti1": 2.3, "Ti2": 2.26, "Ti3": 2.31, "O1": -1.28, "O2": -1.21, "O3": -1.28, "O4": -1.24, "O5": -1.19, "O6": -1.3, "O7": -1.15, "O8": -1.3}, "mean_basin_volumes_Å3": {"Ba": 21.9, "Ti": 7.1, "O": 13.2}}, "structure": {"cell": {"a": 16.902, "b": 3.926, "c": 9.475, "beta": 102.98}, "sites": [["Ba", "2a", 0, 0, 0], ["Ba", "4c", 0.1317, 0.9979, 0.4836], ["Ti", "4c", 0.0387, 0.4714, 0.7095], ["Ti", "4c", 0.1665, 0.5054, 0.1955], ["Ti", "4c", 0.2064, 0.5098, 0.8729], ["O", "2b", 0, 0.51, 0.5], ["O", "4c", 0.035, 0.0162, 0.7093], ["O", "4c", 0.0577, 0.5111, 0.2111], ["O", "4c", 0.1084, 0.5051, 0.9263], ["O", "4c", 0.1525, 0.5059, 0.6858], ["O", "4c", 0.1753, 0.0065, 0.1627], ["O", "4c", 0.2109, 0.5032, 0.3776], ["O", "4c", 0.2352, 0.0073, 0.8991]], "relaxed_in": "r²SCAN", "starting_structure": "a measured one from the Crystallography Open Database"}, "ground_state": {"method": "r²SCAN", "program": "our DFT code", "energy_above_hull_meV_per_atom": 5, "magnetic_order": "none"}, "run_times": {"this_property": ["Our DFT code, r²SCAN single point with Bader charges (24 atoms, 144 k-points): 12 s on 16 vCPUs (AMD EPYC)."]}}